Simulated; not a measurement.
{"material": "TiAl(101) on BaO-ended BaTiO₃(001) (cubic perovskite structure)", "family": "metal films on oxides and halides", "design": {"metal": "TiAl(101)", "substrate": "BaTiO3(001):BaO"}, "interface": "TiAl(101) on BaO-ended BaTiO₃(001) (cubic perovskite structure)", "metal_structure": "L1₀", "model": "A clean film on a clean face, at 0 K. It is strained to a common cell with at least six of its atoms to a layer, and never to a smaller one or a multiple of that, even where the two lattices match, so it usually meets the face at many different sites. The work of adhesion is the work to part them, or twice the metal's surface energy if that is less. The contact angle follows from it by the Young–Dupré equation.", "method": "r²SCAN+rVV10 with PAW at 450 eV, in the DFT code. The learned potential PET-MAD searched for the face's reconstruction and the film's placing, and DFT relaxed the lowest that it found, with the ceramic's lower half held and the film's outer layers rigid. There is no dipole correction. Each material's crystal and surface energy, and an insulator's band edges, were calculated once beforehand, and aren't among this design's timed runs.", "check_against_measurements": {"summary": "The work of adhesion was compared with published wetting, mostly read at second hand (Harding 1970, Ogino 1973, Li 1992, Gladkikh 2015, and others). Nearly all is of liquid drops, whose works were divided by 0.78, the median ratio of the liquids' measured tensions to the calculated surface energies. On 46 pairs, changes were 0.73 J/m² off, against 0.84 for predicting none, but changes of substrate alone were no better than predicting none, and Fe, Co and Ni on silica came out about 1 J/m² too low. So the least change is supported only for a change of metal. A single contact angle, fitted to all pairs, does better, at 0.60. Pairs that reacted in the laboratory were left out, though some are allowed here, such as Ti on MgO. The angle was not scored, and the height and the barrier are unchecked. Three pairs that were found later, on Y₂O₃ and BaTiO₃, were missed by 0.4 to 0.6 J/m², and leave those figures nearly as they are. Only 16 of the listed crystals were compared, so the rest are unchecked, as are films of Sb, Bi and compounds.", "properties": {"work of adhesion": {"bar": "missed, with an error in a change of 0.73 J/m² where at most 0.45 was allowed, and 73% of signs right where 80% were needed", "least_change_taken_as_resolved": "0.8 J/m²"}}, "failed": {"a work of adhesion's change between two substrates": "an error in a change of 0.68 J/m², against a bar of 0.45 and 0.60 for predicting no change"}}, "warnings": ["A barrier below about 1 eV may be no barrier at all, since r²SCAN's Fermi level stops near its own conduction edge, which lies up to 0.8 eV below HSE06's.", "There is no Hubbard U, and no spin unless the metal is a magnet, so electrons that pass to the oxide's cations are poorly described.", "The film is perfectly ordered, and none of its elements is let gather at a face. Its contact angle is only formal."], "caution": "Some of these results are doubtful; see the notes after them.", "work_of_adhesion_J_per_m2": 1.08, "work_to_part_J_per_m2": 1.08, "work_to_part_before_sides_relax_J_per_m2": 2.57, "work_to_part_by_PET_MAD_J_per_m2": 0.76, "given_back_as_sides_relax_J_per_m2": {"film": 0.47, "ceramic": 1.02}, "contact_angle_degrees": 118, "metal_surface_energy_J_per_m2": 2.05, "ceramic_surface_energy_mean_of_both_faces_J_per_m2": 1.28, "first_layer_above_highest_ceramic_atom_angstrom": 2.48, "first_layer_to_nearest_ceramic_atom": {"Al–Ba": {"least_angstrom": 3.55, "mean_angstrom": 3.78, "film_atoms": 6, "film_atoms_near_the_least": 4, "near_means_within_angstrom": 0.35}, "Al–O": {"least_angstrom": 3.58, "mean_angstrom": 3.7, "film_atoms": 6, "film_atoms_near_the_least": 6, "near_means_within_angstrom": 0.35}, "Al–Ti": {"least_angstrom": 5.48, "mean_angstrom": 5.7, "film_atoms": 6, "film_atoms_near_the_least": 4, "near_means_within_angstrom": 0.35}, "Ti–Ba": {"least_angstrom": 3.55, "mean_angstrom": 3.7, "film_atoms": 6, "film_atoms_near_the_least": 6, "near_means_within_angstrom": 0.35}, "Ti–O": {"least_angstrom": 1.79, "mean_angstrom": 3.2, "film_atoms": 6, "film_atoms_near_the_least": 2, "near_means_within_angstrom": 0.35}, "Ti–Ti": {"least_angstrom": 4.86, "mean_angstrom": 5.57, "film_atoms": 6, "film_atoms_near_the_least": 2, "near_means_within_angstrom": 0.35}}, "in_the_top_angstrom_of_a_cell_of_the_bare_face": "1 O and 1 Ba", "area_angstrom2": 79.3, "film_principal_strains": [-0.0063, -0.0392], "angle_as_laid_between_film_shortest_in_plane_bond_and_face_shortest_repeat_degrees": 14.0, "k_mesh": [5, 2, 1], "electron_barrier_with_HSE06_edges_eV": 0.14, "ceramic_HSE06_gap_on_its_mesh_eV": 3.25, "barrier_range_over_the_middle_atoms_eV": 1.33, "barrier_definition": "The bulk's HSE06 conduction edge, lined up on the electrostatic potential at the slab's middle atoms, less the slab's r²SCAN+rVV10 Fermi level. The range is the span of those atoms' line-ups. That span is between single sites of a thin, relaxed slab, and isn't the mean's error. In 173 test designs the innermost atoms alone moved the mean by at most about 0.25 eV.", "bulk_HSE06_and_r2SCAN_edges_seconds_on_16_CPUs": 14, "crystals": ["TiAl is indexed in P4/mmm, with a = 2.806 Å, c = 4.057 Å, as DFT relaxed it. It started from the Materials Project's entry mp-1953, which PET-MAD relaxed first."], "structure_relaxed_by_PET_MAD": {"cell_angstrom": [[3.982, 3.982, 0.0], [-7.965, 11.947, 0.0], [0.0, 0.0, 31.592]], "elements": ["Ba", "Ba", "Ba", "Ba", "Ba", "O", "O", "O", "O", "O", "Ti", "Ti", "Ti", "Ti", "Ti", "O", "O", "O", "O", "O", "O", "O", "O", "O", "O", "Ba", "Ba", "Ba", "Ba", "Ba", "O", "O", "O", "O", "O", "Ti", "Ti", "Ti", "Ti", "Ti", "O", "O", "O", "O", "O", "O", "O", "O", "O", "O", "Ba", "Ba", "Ba", "Ba", "Ba", "O", "O", "O", "O", "O", "Ti", "Ti", "Ti", "Ti", "Ti", "O", "O", "O", "O", "O", "O", "O", "O", "O", "O", "Ti", "Ti", "Ti", "Ti", "Ti", "Ti", "Al", "Al", "Al", "Al", "Al", "Al", "Ti", "Ti", "Ti", "Ti", "Ti", "Ti", "Al", "Al", "Al", "Al", "Al", "Al", "Ti", "Ti", "Ti", "Ti", "Ti", "Ti", "Al", "Al", "Al", "Al", "Al", "Al", "Ti", "Ti", "Ti", "Ti", "Ti", "Ti", "Al", "Al", "Al", "Al", "Al", "Al"], "positions_angstrom": [[-3.992, 7.887, 15.657], [-3.968, 12.027, 15.653], [-7.948, 11.987, 15.619], [-0.01, 3.976, 15.632], [-0.028, 7.924, 15.633], [-1.992, 5.964, 15.436], [-2.21, 9.742, 16.642], [-5.702, 10.109, 16.638], [2.0, 2.006, 15.433], [1.993, 5.971, 15.414], [-1.965, 5.912, 13.636], [-2.007, 9.934, 13.392], [-5.958, 9.974, 13.394], [-6.023, 13.988, 13.635], [1.973, 5.964, 13.611], [-0.115, 9.956, 13.667], [-3.972, 9.962, 13.777], [-3.847, 13.942, 13.672], [0.028, 1.979, 13.548], [-0.02, 5.98, 13.547], [-2.033, 8.058, 13.654], [-1.982, 11.95, 13.778], [-5.92, 11.861, 13.656], [2.002, 3.971, 13.536], [-2.004, 3.998, 13.542], [-3.939, 7.908, 11.505], [-4.025, 12.004, 11.506], [-0.043, 0.046, 11.501], [-0.004, 3.98, 11.49], [0.039, 7.915, 11.501], [-2.034, 6.009, 11.505], [-2.035, 9.991, 11.577], [-5.926, 9.922, 11.578], [2.037, 1.955, 11.504], [1.992, 5.974, 11.483], [-1.991, 5.974, 9.522], [-1.991, 9.956, 9.522], [-5.974, 9.956, 9.522], [1.991, 1.991, 9.522], [1.991, 5.974, 9.522], [-3.982, 5.974, 9.522], [-3.982, 9.956, 9.522], [-3.982, 13.938, 9.522], [0.0, 1.991, 9.522], [0.0, 5.974, 9.522], [-1.991, 7.965, 9.522], [-1.991, 11.947, 9.522], [-5.974, 11.947, 9.522], [1.991, 3.982, 9.522], [-1.991, 3.982, 9.522], [-3.973, 7.974, 7.445], [-3.973, 11.956, 7.445], [-7.955, 11.956, 7.445], [0.009, 3.991, 7.445], [0.009, 7.974, 7.445], [-2.004, 5.961, 7.501], [-2.004, 9.943, 7.501], [-5.986, 9.943, 7.501], [-5.986, 13.925, 7.501], [1.979, 5.961, 7.501], [-1.915, 6.048, 5.63], [-1.915, 10.03, 5.63], [-5.898, 10.03, 5.63], [-5.898, 14.012, 5.63], [2.067, 6.048, 5.63], [-0.102, 9.892, 5.5], [-4.084, 9.892, 5.5], [-4.084, 13.875, 5.5], [-0.102, 1.928, 5.5], [-0.102, 5.91, 5.5], [-2.054, 7.863, 5.5], [-2.054, 11.845, 5.5], [-6.037, 11.845, 5.5], [1.928, 3.88, 5.5], [-2.054, 3.88, 5.5], [-1.482, 14.168, 18.4], [1.518, 13.677, 18.404], [-4.05, 14.872, 19.233], [-5.294, 20.19, 19.251], [-2.675, 19.513, 19.237], [-7.884, 20.905, 19.258], [-0.563, 11.634, 19.144], [-5.923, 22.908, 19.051], [0.626, 16.176, 19.133], [-4.652, 17.533, 18.982], [-2.024, 16.848, 19.019], [-3.307, 22.196, 18.991], [1.828, 15.05, 21.413], [-7.483, 22.356, 21.505], [-0.863, 15.715, 21.403], [-2.169, 21.053, 21.44], [-3.518, 16.389, 21.462], [-4.828, 21.731, 21.452], [-0.173, 13.094, 21.34], [-5.525, 24.374, 21.387], [-2.817, 13.714, 21.39], [-4.166, 19.063, 21.493], [-1.515, 18.373, 21.482], [-6.821, 19.719, 21.484], [-1.707, 12.611, 23.784], [-7.016, 23.895, 23.784], [-0.379, 17.257, 23.784], [-5.689, 18.585, 23.784], [-3.034, 17.921, 23.784], [-4.362, 23.231, 23.784], [0.284, 14.602, 23.784], [-5.025, 25.886, 23.784], [-2.37, 15.266, 23.784], [-3.698, 20.576, 23.784], [-1.043, 19.912, 23.784], [-6.353, 21.24, 23.784], [-1.277, 14.115, 26.092], [1.378, 13.451, 26.092], [-3.932, 14.778, 26.092], [-5.26, 20.088, 26.092], [-2.605, 19.424, 26.092], [-7.914, 20.752, 26.092], [-0.613, 11.46, 26.092], [-5.923, 22.743, 26.092], [0.714, 16.106, 26.092], [-4.596, 17.433, 26.092], [-1.941, 16.77, 26.092], [-3.268, 22.08, 26.092]]}, "structure_relaxed_by_DFT": {"cell_angstrom": [[3.982, 3.982, 0.0], [-7.965, 11.947, 0.0], [0.0, 0.0, 31.592]], "elements": ["Ba", "Ba", "Ba", "Ba", "Ba", "O", "O", "O", "O", "O", "Ti", "Ti", "Ti", "Ti", "Ti", "O", "O", "O", "O", "O", "O", "O", "O", "O", "O", "Ba", "Ba", "Ba", "Ba", "Ba", "O", "O", "O", "O", "O", "Ti", "Ti", "Ti", "Ti", "Ti", "O", "O", "O", "O", "O", "O", "O", "O", "O", "O", "Ba", "Ba", "Ba", "Ba", "Ba", "O", "O", "O", "O", "O", "Ti", "Ti", "Ti", "Ti", "Ti", "O", "O", "O", "O", "O", "O", "O", "O", "O", "O", "Ti", "Ti", "Ti", "Ti", "Ti", "Ti", "Al", "Al", "Al", "Al", "Al", "Al", "Ti", "Ti", "Ti", "Ti", "Ti", "Ti", "Al", "Al", "Al", "Al", "Al", "Al", "Ti", "Ti", "Ti", "Ti", "Ti", "Ti", "Al", "Al", "Al", "Al", "Al", "Al", "Ti", "Ti", "Ti", "Ti", "Ti", "Ti", "Al", "Al", "Al", "Al", "Al", "Al"], "positions_angstrom": [[-4.0, 7.868, 15.586], [-3.964, 12.029, 15.583], [-7.953, 11.978, 15.601], [0.003, 3.974, 15.636], [-0.009, 7.924, 15.618], [-1.996, 5.951, 15.41], [-2.194, 9.78, 16.459], [-5.77, 10.11, 16.449], [2.0, 2.005, 15.404], [1.992, 5.973, 15.399], [-1.946, 5.909, 13.612], [-2.004, 9.923, 13.387], [-5.959, 9.981, 13.385], [-6.018, 13.997, 13.607], [1.99, 5.972, 13.595], [-0.115, 9.938, 13.632], [-3.981, 9.951, 13.722], [-3.865, 13.948, 13.628], [0.02, 1.977, 13.52], [-0.019, 5.982, 13.522], [-2.036, 8.036, 13.616], [-1.991, 11.943, 13.729], [-5.927, 11.867, 13.612], [1.996, 3.972, 13.51], [-1.996, 3.988, 13.51], [-3.944, 7.907, 11.506], [-4.02, 12.0, 11.505], [-0.038, 0.044, 11.497], [-0.001, 3.982, 11.487], [0.038, 7.918, 11.499], [-2.033, 6.005, 11.48], [-2.033, 9.983, 11.563], [-5.93, 9.924, 11.561], [2.034, 1.957, 11.48], [1.991, 5.972, 11.456], [-1.991, 5.974, 9.522], [-1.991, 9.956, 9.522], [-5.974, 9.956, 9.522], [1.991, 1.991, 9.522], [1.991, 5.974, 9.522], [-3.982, 5.974, 9.522], [-3.982, 9.956, 9.522], [-3.982, 13.938, 9.522], [0.0, 1.991, 9.522], [0.0, 5.974, 9.522], [-1.991, 7.965, 9.522], [-1.991, 11.947, 9.522], [-5.974, 11.947, 9.522], [1.991, 3.982, 9.522], [-1.991, 3.982, 9.522], [-3.973, 7.974, 7.445], [-3.973, 11.956, 7.445], [-7.955, 11.956, 7.445], [0.009, 3.991, 7.445], [0.009, 7.974, 7.445], [-2.004, 5.961, 7.501], [-2.004, 9.943, 7.501], [-5.986, 9.943, 7.501], [-5.986, 13.925, 7.501], [1.979, 5.961, 7.501], [-1.915, 6.048, 5.63], [-1.915, 10.03, 5.63], [-5.898, 10.03, 5.63], [-5.898, 14.012, 5.63], [2.067, 6.048, 5.63], [-0.102, 9.892, 5.5], [-4.084, 9.892, 5.5], [-4.084, 13.875, 5.5], [-0.102, 1.928, 5.5], [-0.102, 5.91, 5.5], [-2.054, 7.863, 5.5], [-2.054, 11.845, 5.5], [-6.037, 11.845, 5.5], [1.928, 3.88, 5.5], [-2.054, 3.88, 5.5], [-1.472, 14.142, 18.214], [1.478, 13.693, 18.228], [-4.018, 14.855, 19.172], [-5.291, 20.19, 19.208], [-2.673, 19.506, 19.193], [-7.938, 20.912, 19.213], [-0.601, 11.61, 19.09], [-5.956, 22.885, 18.998], [0.632, 16.165, 19.078], [-4.658, 17.517, 18.928], [-2.021, 16.847, 18.967], [-3.311, 22.197, 18.952], [1.811, 15.042, 21.398], [-7.505, 22.356, 21.474], [-0.864, 15.73, 21.356], [-2.174, 21.067, 21.392], [-3.515, 16.399, 21.408], [-4.833, 21.746, 21.401], [-0.185, 13.088, 21.275], [-5.53, 24.372, 21.348], [-2.816, 13.72, 21.324], [-4.171, 19.065, 21.429], [-1.514, 18.382, 21.41], [-6.826, 19.722, 21.415], [-1.702, 12.627, 23.718], [-7.012, 23.911, 23.718], [-0.374, 17.273, 23.718], [-5.684, 18.601, 23.718], [-3.029, 17.937, 23.718], [-4.357, 23.247, 23.718], [0.289, 14.618, 23.718], [-5.02, 25.902, 23.718], [-2.366, 15.282, 23.718], [-3.693, 20.592, 23.718], [-1.038, 19.928, 23.718], [-6.348, 21.256, 23.718], [-1.272, 14.131, 26.025], [1.383, 13.467, 26.025], [-3.927, 14.794, 26.025], [-5.255, 20.104, 26.025], [-2.6, 19.441, 26.025], [-7.91, 20.768, 26.025], [-0.608, 11.476, 26.025], [-5.918, 22.759, 26.025], [0.719, 16.122, 26.025], [-4.591, 17.449, 26.025], [-1.936, 16.786, 26.025], [-3.263, 22.096, 26.025]]}, "notes_on_the_results": {"warnings": ["This interface has reacted: the film has pulled 2 O out of place, breaking each one's shortest bond to the ceramic. So these works are not those of an intact interface.", "The ceramic's top, from which the height is taken, is at its highest O, and 1.03 Å above the bare face's. Of the atoms in its outer 1 Å, 2 of 5 O have risen by 1.02 to 1.03 Å and 5 of 5 Ba have risen by 0.19 to 0.24 Å. The rest have kept their heights within 0.1 Å."]}, "run_times": ["search of a film's placings with PET-MAD (123 atoms): 168 s on 16 vCPUs (AMD EPYC).", "r²SCAN+rVV10 relaxation of a slab, 5 runs (48 to 123 atoms): 67 to 647 s each on 16 vCPUs (AMD EPYC, Intel Xeon).", "r²SCAN+rVV10 levels of a slab (123 atoms): 170 s on 16 vCPUs (Intel Xeon)."]}